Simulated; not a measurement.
{"formula": "Ba2Pd4SnSb3", "space_group": "P-4m2", "property": "Bader charges", "method": {"name": "r²SCAN, with Bader's analysis of the density", "program": "our DFT code", "known_error": "In our tests on over 100 crystals, our DFT code's and VASP's mean charges of an element differed by 0.01 e in the median, and by about 0.3 e at most, in perchlorates, where our DFT code's match a calculation with all the electrons."}, "notes": ["Sites are numbered by element in the order of the structure's list, and are given only where an element's atoms differ by 0.05 e or more.", "A Bader charge is not an oxidation state: in a salt it's usually smaller, and in an alloy it also counts how the atoms share the space.", "Our own script averages the atoms' charges, and gives any maximum of the density on a bond between two like atoms of a non-metal or metalloid to those atoms.", "Electrons between the atoms, as in an electride, count as an atom's unless the density has a maximum there.", "The values leave out spin–orbit coupling."], "structure": {"cell": {"a": 4.74, "c": 10.882}, "sites": [["Ba", "2g", 0, 0.5, 0.2438], ["Pd", "1a", 0, 0, 0], ["Pd", "1b", 0.5, 0.5, 0], ["Pd", "2g", 0, 0.5, 0.6259], ["Sn", "1c", 0.5, 0.5, 0.5], ["Sb", "1d", 0, 0, 0.5], ["Sb", "2g", 0, 0.5, 0.8769]], "relaxed_in": "r²SCAN", "starting_structure": "a calculated one from the Alexandria database"}, "values": {"mean_charges_e": {"Ba": 1.29, "Pd": -0.63, "Sn": 0.25, "Sb": -0.1}, "charges_of_unlike_sites_e": {"Pd1": -0.51, "Pd2": -0.51, "Pd3": -0.75}, "mean_basin_volumes_Å3": {"Ba": 25.9, "Pd": 22.5, "Sn": 23.7, "Sb": 26.4}}, "ground_state": {"method": "r²SCAN", "program": "our DFT code", "energy_above_hull_meV_per_atom": 0, "magnetic_order": "none"}, "run_times": {"this_property": ["Our DFT code, r²SCAN single point with Bader charges (10 atoms, 384 k-points): 51 s on 4 vCPUs (AMD EPYC)."]}}